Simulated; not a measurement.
{"formula": "Li2WO3(TeO3)", "space_group": "P2_1/c", "property": "relaxed structure and ground state", "method": {"name": "PBE+U (U = 6.2 eV on W)", "program": "dft", "in_general": "The crystal is relaxed with density functional theory in a plane-wave PAW code, using PBE+U, with spin. That is PBE, a GGA functional, with Dudarev's U of 2.4 eV on V, 2.8 eV on Cr, 3.9 eV on Mn, 3.5 eV on Fe, 3.32 eV on Co, 6.2 eV on Ni, 4.38 eV on Mo and 6.2 eV on W. DFT starts from a learned potential's guess (PET-MAD or PET-OMat) where that lies near the starting structure, and from the starting structure too where the guess goes far. A few collinear magnetic orders are tried wherever a moment survives, and the relaxation keeps the starting symmetry unless such an order, or an order of the orbitals, lowers it. All this is at 0 K, for perfectly ordered crystals, without zero-point energy, spin–orbit coupling or long-range dispersion forces. Each U acts on the metal's d orbitals, made orthogonal to its neighbours' orbitals. The values are those that Wang et al. use (2021, Sci. Rep. 11, 15496), but we refitted V's, Cr's and Fe's to measured enthalpies, since theirs act on other orbitals and are too strong on these. With a U the d electrons can settle in several states. So where a magnetic ion's electrons have a choice of orbitals, or a magnet has little or no gap, the DFT code searches for the lowest state within the cell. Where its orbitals have less symmetry than the crystal, the atoms are free to follow.", "caveats": ["The reference energies of O₂, F₂, Cl₂ and each metal with a U, and most values of U, were fitted to measured formation enthalpies, which may have included this crystal's."]}, "values": {"volume_Å3_per_atom": 12.71, "density_g_per_cm3": 5.5, "formation_energy_eV_per_atom": -2.047, "band_gap_eV": 3.68, "least_direct_gap_eV": 3.68, "magnetic_order": "none"}, "structure": {"cell": {"a": 5.439, "b": 13.238, "c": 8.635, "beta": 125.13}, "sites": [["Li", "4e", 0.047, 0.0629, 0.2436], ["Li", "4e", 0.2669, 0.1426, 0.0251], ["W", "4e", 0.4764, 0.095, 0.7564], ["Te", "4e", 0.1767, 0.7067, 0.9266], ["O", "4e", 0.1532, 0.0595, 0.7575], ["O", "4e", 0.1888, 0.6937, 0.7035], ["O", "4e", 0.2295, 0.2492, 0.6958], ["O", "4e", 0.3088, 0.0186, 0.1632], ["O", "4e", 0.32, 0.0955, 0.5103], ["O", "4e", 0.3251, 0.6546, 0.4637]], "relaxed_in": "PBE+U (U = 6.2 eV on W)", "starting_structure": "a measured one from the Crystallography Open Database", "before_relaxation": {"space_group": "P2_1/c", "cell": {"a": 5.395, "b": 12.944, "c": 8.527, "beta": 124.87}, "sites": [["Li", "4e", 0.043, 0.068, 0.2361], ["Li", "4e", 0.265, 0.146, 0.0212], ["W", "4e", 0.4721, 0.0929, 0.7549], ["Te", "4e", 0.1828, 0.7042, 0.9321], ["O", "4e", 0.1566, 0.0557, 0.7604], ["O", "4e", 0.1961, 0.6929, 0.7114], ["O", "4e", 0.2197, 0.2482, 0.6932], ["O", "4e", 0.3086, 0.0201, 0.1636], ["O", "4e", 0.3123, 0.0929, 0.5081], ["O", "4e", 0.331, 0.6574, 0.4691]]}}, "measured": ["Measured at 293 K: a = 5.395 Å, b = 12.944 Å, c = 8.527 Å and β = 124.87° (Nguyen and Halasyamani, Inorganic Chemistry, 2012; COD 4330276). The relaxed volume is 4.1% larger. In the measured cell, the relaxed fractional coordinates put every atom within 0.09 Å of its measured place."], "notes_on_the_results": {"notes": ["Relaxed Li₂WO₃(TeO₃): space group P2_1/c, 40 atoms in the primitive cell, 12.71 Å³ per atom, 5.50 g/cm³", "Neighbours: Li1 has 5 O (4 at 1.94 to 2.15 and 1 at 2.80 Å) [1 more O at 3.07 Å]. Li2 has 5 O at 1.96 to 2.30 Å. W has 6 O (3 at 1.78 to 1.82 and 3 at 2.10 to 2.33 Å) [WO₆ octahedron, uneven bonds, angles 76 to 103°]. Te has 3 O (1 at 1.90, 1 at 1.96 and 1 at 1.97 Å) [TeO₃ trigonal pyramid]. O1 has 1 W at 1.82 Å and 2 Li at 1.95 and 2.30 Å. O2 has 1 Te at 1.97 Å, 1 W at 2.10 Å and 1 Li at 2.21 Å. O3 has 1 Te at 1.90 Å, 2 Li at 2.15 and 2.80 Å and 1 W at 2.33 Å. O4 has 1 W at 1.78 Å and 2 Li at 1.96 and 2.00 Å. O5 has 1 W at 1.78 Å and 1 Li at 1.94 Å. O6 has 1 Te at 1.96 Å, 2 Li at 2.15 and 2.17 Å and 1 W at 2.15 Å. The shortest Li–Li distance is 2.95 Å and Li–W 3.18 Å.", "Formation energy: −2.047 eV per atom, from bcc Li (space group Im-3m), W's fitted energy, trigonal Te (space group P3_121) and O₂'s fitted energy.", "Magnetism: no moments survive from a start with parallel spins.", "Occupations of the d shells' natural orbitals, out of 1 for each spin, with U = 6.2 eV on W: W, 0.39 × 2, 0.37, 0.35, 0.32 in both spins.", "Band gap (PBE+U): 3.68 eV, direct, at Γ. The conduction bands are as low at a point near k = (0, 0, 0.13), to within 0.01 eV. Here k is in the reciprocal axes of the conventional cell."]}, "run_times": {"this_calculation": ["The learned potential PET-MAD, first guess at the structure, which DFT may not use (40 atoms): 13 s on 4 vCPUs (Intel Xeon).", "PBE+U single point (40 atoms, 20 k-points, spin-polarised): 58 s on 4 vCPUs (Intel Xeon).", "PBE+U single point (40 atoms, 80 k-points): 21 s on 16 vCPUs (AMD EPYC).", "PBE+U relaxation (40 atoms, 20 k-points, 10 steps): 25 s on 16 vCPUs (AMD EPYC).", "PBE+U single point with band energies, 2 runs (40 atoms, 80 k-points): 47 s (bands at 78 k-points) and 59 s (bands at 15 k-points) on 16 vCPUs (Intel Xeon).", "Together these used 45 vCPU-minutes."]}}